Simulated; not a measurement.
{"formula": "Mg3Cd", "space_group": "P6_3/mmc", "property": "sound speeds, the Debye temperature, and rough estimates of the thermal conductivity", "method": {"name": "Christoffel's equation for sound, starting from the crystal as relaxed in revPBE", "program": "dft", "run_in": "revPBE", "by_quantity": ["Debye temperature, longitudinal speed of sound, transverse speed of sound: revPBE, from the elastic constants"], "in_general": "The elastic constants, from strained cells in the ground state's own method, give the speeds and the Debye temperature. Cahill's model gives the conductivity of a glass, and Slack's formula a rough one for the crystal, with no scattering calculated and the anharmonicity guessed from Poisson's ratio. In our test on 51 measured crystals, with r²SCAN's elastic constants, Slack's was typically off by a factor of 2.6, either way. The ground state's own program gives the stresses. Our own scripts fit the elastic constants to them, and apply the published formulas."}, "structure": {"cell": {"a": 6.405, "c": 5.09}, "sites": [["Mg", "6h", 0.832, 0.664, 0.25], ["Cd", "2c", "1/3", "2/3", 0.25]], "relaxed_in": "revPBE", "starting_structure": "a calculated one from the Materials Project"}, "values": {"longitudinal_sound_speed_of_a_polycrystal_in_km/s": 4.3, "shear_sound_speed_of_a_polycrystal_in_km/s": 2.36, "Debye_mean_of_the_sound_speeds_in_km/s": 2.62, "highest_sound_speed_in_any_direction_in_km/s": 4.46, "lowest_sound_speed_in_any_direction_in_km/s": 2.12, "acoustic_impedance_of_a_polycrystal_in_MRayl": 14.6, "Debye_temperature_from_the_elastic_constants_in_K": 276, "least_lattice_thermal_conductivity_at_300_K_by_Cahill's_model_in_W/(m_K)": 0.59, "lattice_thermal_conductivity_at_300_K_by_Slack's_formula_in_W/(m_K)": null}, "notes_on_the_results": {"notes": ["Sound, from the elastic constants by the DFT code's revPBE: in a polycrystal 4.30 km/s lengthwise and 2.36 in shear, from a bulk modulus of 37.6 GPa, a shear modulus of 19.0 GPa and a density of 3.40 g/cm³. Its acoustic impedance is 14.6 MRayl.", "The three waves' speeds in km/s are 4.17, 2.55 and 2.12 along a; 4.46, 2.55 and 2.55 along c. Over all directions they range from 2.12 to 4.46.", "Debye temperature: 276 K, from a mean speed of 2.62 km/s, which is over the single crystal's directions and weights the slowest waves most.", "Cahill's model gives 0.59 W/(m K) at 300 K for the conductivity that its lattice would have as a glass, which is roughly the least that it could have.", "In revPBE it is a metal, whose electrons carry and scatter heat, so Slack's estimate is left out."]}, "run_times": {"this_calculation": ["revPBE relaxation in a fixed cell for the elastic constants, 4 runs (8 atoms, 1,573 k-points): from 5 s (1 step) to 55 s (3 steps) on 16 vCPUs, summing to 1.9 min."]}}